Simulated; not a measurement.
{"formula": "Rb7Au4H", "space_group": "C2/m", "property": "relaxed structure and formation energy", "method": {"name": "r²SCAN", "program": "our DFT code", "known_error": "On alloys and other crystals with few anions or none in our tests, it missed measured formation enthalpies by 0.05 eV per atom and volumes by 1.5% on average. Its competing phases and elements may have used any of our builds. Put on one zero, their energies agreed within 0.13 meV per atom in nine of ten, but about one magnetic run in fifty ended in another state."}, "notes": ["The values with spin–orbit coupling rest on a further run, with no atom moved. All the others leave it out. In our tests on six compounds, our DFT code and VASP differed by 0.01 eV per atom on average in the coupling's effect on the formation energy.", "The hull is built from a list of measured and predicted phases of these elements, in the same method. Most of those were relaxed by a learned potential and then loosely by DFT, which in a few left the potential's cell as it was.", "In our tests the cohesive energies of 22 transition metals missed by 0.4 eV per atom on average, and a compound carries its elements' errors in proportion.", "The states at the Fermi level are averaged over about 0.1 eV.", "A label such as Rb1 counts that element's sites, in the structure's order.", "The formation energy is relative to bcc Rb, fcc Au and H₂ molecules.", "Our list of phases has no other structure of this formula, so none was compared."], "values": {"formation_energy_eV_per_atom": -0.234, "energy_above_hull_meV_per_atom": 34, "cohesive_energy_eV_per_atom": 2.01, "band_gap_eV": 0.0, "states_at_fermi_level_per_eV_per_atom": 0.51, "unenhanced_sommerfeld_coefficient_mJ_per_K2_per_mol_of_atoms": 1.21, "density_g_per_cm3": 4.87, "volume_Å3_per_atom": 39.44, "magnetic_order": "none", "formation_energy_with_spin_orbit_eV_per_atom": -0.204, "band_gap_with_spin_orbit_eV": 0.0, "states_at_fermi_level_with_spin_orbit_per_eV_per_atom": 0.53, "dimensions_of_bonding": 3, "is_polar": false, "nearest_neighbours_Å": {"Rb–H": 2.62, "Au–Au": 2.82, "Rb–Au": 3.47}, "neighbours": {"Rb1": "2 H at 2.62 Å (180° apart) and 4 Au (2 at 3.62 and 2 at 3.64 Å)", "Rb2": "4 Au (1 at 3.47, 1 at 3.52 and 2 at 3.56 Å) and 7 Rb at 4.13 to 4.42 Å", "Rb3": "1 H at 2.93 Å, 4 Au (2 at 3.66 and 2 at 3.68 Å) and 7 Rb at 3.93 to 4.38 Å", "Rb4": "1 H at 3.06 Å, 6 Au (2 at 3.63, 2 at 3.65 and 2 at 3.79 Å) and 7 Rb at 4.03 to 4.40 Å", "Au1": "1 Au at 2.82 Å and 8 Rb at 3.52 to 3.66 Å", "Au2": "8 Rb at 3.47 to 3.79 Å", "H": "6 Rb (2 at 2.62, 2 at 2.93 and 2 at 3.06 Å) [HRb₆ octahedron, uneven bonds]"}, "lowest_mixture_of_other_formulas": [{"formula": "Rb5Au3", "space_group": "P4/ncc", "share_of_atoms": 0.533, "formation_energy_eV_per_atom": -0.255, "structure_is_from": "Alexandria"}, {"formula": "Rb5Au4", "space_group": "P2_1/c", "share_of_atoms": 0.3, "formation_energy_eV_per_atom": -0.299, "structure_is_by_analogy": true}, {"formula": "RbH", "space_group": "Fm-3m", "share_of_atoms": 0.167, "formation_energy_eV_per_atom": -0.257, "structure_is_from": "the Materials Project"}], "energy_above_that_mixture_meV_per_atom": 34}, "structure": {"cell": {"a": 21.745, "b": 5.246, "c": 8.691, "beta": 107.31}, "sites": [["Rb", "2a", 0, 0, 0], ["Rb", "4i", 0.2164, 0, 0.6634], ["Rb", "4i", 0.3755, 0, 0.0668], ["Rb", "4i", 0.435, 0, 0.6356], ["Au", "4i", 0.0524, 0, 0.6421], ["Au", "4i", 0.1679, 0, 0.2447], ["H", "2b", 0, 0.5, 0]], "relaxed_in": "r²SCAN", "before_relaxation": {"source": "a calculated one from the Alexandria database", "space_group": "C2/m", "cell": {"a": 21.866, "b": 5.313, "c": 8.81, "beta": 106.9}, "sites": [["Rb", "2a", 0, 0, 0], ["Rb", "4i", 0.2158, 0, 0.6591], ["Rb", "4i", 0.3736, 0, 0.071], ["Rb", "4i", 0.4349, 0, 0.6372], ["Au", "4i", 0.0527, 0, 0.6425], ["Au", "4i", 0.1703, 0, 0.2386], ["H", "2b", 0, 0.5, 0]]}}, "notes_on_the_results": {"notes": ["DFT reaches this structure both by itself and after a learned potential has taken the relaxation's first steps. No distortion of lower symmetry was looked for, except any that an order of spins or orbitals brings, so the crystal may be unstable against one.", "No lower state came from starting with parallel spins. The relaxation ended with a net 0.30 μB in its cell of 12 atoms, which counts as only a trace, so the final run had no spin."]}, "run_times": {"relaxation_and_ground_state": ["The learned potential PET-MAD, first guess at the structure, which DFT may not use (12 atoms): 20 s on 4 vCPUs (AMD EPYC).", "Our DFT code, r²SCAN single point, 3 runs (12 atoms): from 23 s (80 k-points, light settings) to 38 s (24 k-points, spin-polarised) on 4 vCPUs (Intel Xeon), summing to 92 s.", "Our DFT code, r²SCAN single point, 2 runs (12 atoms, 80 k-points, spin-polarised, light settings): 10 to 14 s each on 16 vCPUs (Intel Xeon).", "Our DFT code, r²SCAN relaxation, 5 runs (12 atoms): from 5 s (36 k-points, 4 steps) to 3.9 min (96 k-points, spin-polarised, 11 steps) on 16 vCPUs, summing to 5.4 min.", "Our DFT code, r²SCAN single point with band energies (12 atoms, 120 k-points, bands at 168 k-points): 27 s on 16 vCPUs (Intel Xeon).", "Our DFT code, r²SCAN single point with density of states (12 atoms, 48 k-points, 384-point k-mesh for the density of states): 18 s on 16 vCPUs (Intel Xeon).", "Our DFT code, r²SCAN+SOC single point with density of states (12 atoms, 48 k-points, 384-point k-mesh for the density of states): 58 s on 16 vCPUs (Intel Xeon).", "Together these used 2.1 vCPU-hours."]}}